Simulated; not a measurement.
{"formula": "Fr2TlCeF6", "space_group": "Fm-3m", "property": "refractive index and optical absorption", "method": {"name": "r²SCAN+U by independent particles, moved to HSE06's gap, without excitons, local fields, phonons or spin–orbit coupling", "program": "dft", "known_error": "We have no test on magnets, and in our tests on 54 other crystals with direct gaps over 1.2 eV, it missed the refractive index measured below the gap by 3% on average."}, "notes": ["In a magnet one shift for all transitions is crude, and those within an ion's own shell, which colour many such crystals, are missing. With Tl, spin–orbit coupling could lower the edge by anything from almost nothing to about 1.2 eV, and no value from this spectrum is corrected for that. If p, d or f levels of Tl form a band edge, spin–orbit coupling mixes them, which can brighten a weak or forbidden transition, though not one that parity forbids. r²SCAN+U misplaces the f levels of Ce, so the transitions from or to them are unreliable.", "Spin–orbit coupling, which is left out, splits a partly filled f shell, and may change the gap and this spectrum markedly.", "The onsets share the error of HSE06's gap. We have no test on such magnets, and in our tests on 44 magnetic insulators of 3d metals HSE06 missed the measured gap by 0.7 eV on average.", "Coordinates of k are in the reciprocal axes of the conventional cell.", "The remaining notes are on the crystal's structure and ground state.", "Nearly all the compounds of Fr from which the hull is built are copies of like elements' compounds, so a missing competing phase is likelier than usual.", "In our tests on UO₂, CeO₂ and CeF₃, the gap in r²SCAN+U was about 1 to 3 eV too narrow (against the measured gaps in Chen and Kaltsoyannis, J. Phys. Chem. C 126, 11426, 2022; Lukens et al., Chemical Science, 2023; and Itoh et al., Journal of Luminescence, 2009).", "With spin–orbit coupling a gap in r²SCAN+U is usually too narrow, so it needn't be nearer the real one than the gap without.", "r²SCAN+U can choose the wrong magnetic order, or give one to a crystal that really has none."], "caution": "The crystal's structure or ground state is in some doubt; see the notes after the results.", "values": {"refractive_index_at_long_wavelengths": 1.59, "electronic_permittivity": 2.51, "refractive_index_at_589_nm": 1.6, "abbe_number": 52, "onset_of_direct_absorption_at_1_per_μm_eV": 5.42, "onset_above_band_gap_eV": 1.66, "onset_of_direct_absorption_at_10_per_μm_eV": 6.74, "direct_absorption_at_589_nm_per_μm": 0, "efficiency_of_an_ideal_solar_cell_0.5_μm_thick_by_direct_absorption_percent": 0.0}, "structure": {"cell": {"a": 9.914}, "sites": [["Fr", "8c", 0.25, 0.25, 0.25], ["Tl", "4a", 0, 0, 0], ["Ce", "4b", 0.5, 0.5, 0.5], ["F", "24e", 0.2692, 0, 0]], "relaxed_in": "r²SCAN+U (U = 1 eV on Ce)", "starting_structure": "a guess, made by putting other elements into another crystal's structure, with its cell estimated from like compounds, by learned potentials and a fit to DFT's volumes"}, "ground_state": {"method": "r²SCAN+U", "program": "dft", "energy_above_hull_meV_per_atom": 17, "magnetic_order": "ferromagnetic", "kind_of_order_is_decided_in_this_method": false}, "notes_on_the_results": {"notes": ["Every transition is moved up by 1.52 eV, which makes the least direct gap 3.76 eV, as in HSE06. That is also its band gap.", "The transition across r²SCAN+U's least direct gap, at a point near k = (0.67, 0, 0), is forbidden or nearly so: its Kane energy 2|p|²/m is under 0.01 eV. No transition at that point up to 3.0 eV higher has a mean Kane energy of 1 eV.", "Direct absorption that is under 1 per μm, but can still matter in a thick piece, begins at the least direct gap of 3.76 eV.", "Up to 11 eV, the mean ε₂, smoothed by 0.1 eV, has peaks of 0.27 at 5.6 eV, 2.0 at 6.9 eV, 2.4 at 7.6 eV and 2.5 at 9.6 eV.", "The remaining notes are on the crystal's structure and ground state.", "The magnetic order is undecided, since the lowest states are too close to rank with confidence. The spins lie 7.0 Å or more apart and hardly couple, so they would be paramagnetic at all but the lowest temperatures."]}, "run_times": {"this_property": ["HSE06 single point with band energies, 2 runs (10 atoms, 3×3×3 k-mesh, spin-polarised): 77 s (bands at 1 k-point) and 2.6 min (bands at 3 k-points) on 16 vCPUs (Intel Xeon).", "r²SCAN+U single point with independent-particle optics, 2 runs (10 atoms, 6×6×6 k-mesh, spin-polarised): 72 s (1 k-point for the optics, 30 empty bands) and 9.8 min (58 empty bands, k·p interpolation between the k-points) on 4 vCPUs (Intel Xeon).", "Together these used 1.8 vCPU-hours."]}}